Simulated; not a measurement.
{"formula": "AlSe", "space_group": "P6_3mc", "property": "electronic permittivity and Born charges", "method": {"name": "HSE06 perturbation theory, with the ions held, on the structure from r²SCAN+rVV10", "program": "dft", "known_error": "In our tests of HSE06 on 19 crystals without moments, the electronic permittivity was typically 2% from the measured one, and at worst 35% too low."}, "notes": ["The indices and the reflectance, at normal incidence, hold well below the gap and above the vibrations, and the polarisability is by Clausius and Mossotti's relation. A single permittivity is a mean over directions, and the single index and the reflectance follow from the mean electronic permittivity. The principal indices are listed lowest first, and the birefringence is their spread.", "Tensors have x along a and y in the plane of a and b, and a Born tensor is that of the atom at its site's listed position, with a row for each direction of the field. An element's sites are numbered in the structure's order.", "The structure's stability wasn't tested in HSE06.", "The remaining notes are on the crystal's structure and ground state.", "The gap in r²SCAN+rVV10 is typically 20 to 30% too narrow, by our tests."], "caution": "Some of these results are doubtful; see the notes after them.", "values": {"electronic_permittivity": 5.87, "refractive_index": 2.42, "principal_refractive_indices": [2.207, 2.523, 2.523], "birefringence": 0.317, "reflectance_below_the_gap": 0.173, "electronic_polarisability_Å3_per_formula_unit": 7.39, "electronic_permittivity_tensor": [[6.37, 0, 0], [0, 6.37, 0], [0, 0, 4.87]], "born_charges_e": [{"site": "Al1", "mean": 1.72, "tensor": [[2.12, 0, 0], [0, 2.12, 0], [0, 0, 0.94]]}, {"site": "Al2", "mean": 1.73, "tensor": [[2.12, 0, 0], [0, 2.12, 0], [0, 0, 0.95]]}, {"site": "Al3", "mean": 1.72, "tensor": [[2.11, 0, 0], [0, 2.11, 0], [0, 0, 0.94]]}, {"site": "Al4", "mean": 1.73, "tensor": [[2.13, 0, 0], [0, 2.13, 0], [0, 0, 0.93]]}, {"site": "Se1", "mean": -1.73, "tensor": [[-2.12, 0, 0], [0, -2.12, 0], [0, 0, -0.95]]}, {"site": "Se2", "mean": -1.72, "tensor": [[-2.12, 0, 0], [0, -2.12, 0], [0, 0, -0.93]]}, {"site": "Se3", "mean": -1.73, "tensor": [[-2.12, 0, 0], [0, -2.12, 0], [0, 0, -0.95]]}, {"site": "Se4", "mean": -1.73, "tensor": [[-2.12, 0, 0], [0, -2.12, 0], [0, 0, -0.94]]}]}, "structure": {"cell": {"a": 3.746, "c": 32.928}, "sites": [["Al", "2a", 0, 0, 0], ["Al", "2a", 0, 0, 0.0783], ["Al", "2b", "1/3", "2/3", 0.2503], ["Al", "2b", "1/3", "2/3", 0.3286], ["Se", "2a", 0, 0, 0.2155], ["Se", "2a", 0, 0, 0.3634], ["Se", "2b", "1/3", "2/3", 0.1131], ["Se", "2b", "1/3", "2/3", 0.9652]], "relaxed_in": "r²SCAN+rVV10", "starting_structure": "a guess, made by putting other elements into another crystal's structure, and relaxing or resizing it with learned potentials"}, "ground_state": {"method": "r²SCAN+rVV10", "program": "dft", "energy_above_hull_meV_per_atom": 11, "magnetic_order": "none"}, "notes_on_the_results": {"notes": ["Where the gap without exact exchange is narrow or closed, as it is here, HSE06's electronic permittivity can be far off.", "The remaining notes are on the crystal's structure and ground state.", "The crystal's relaxation moved far from the starting structure."]}, "run_times": {"this_property": ["HSE06 single point (16 atoms, 25 k-points): 25 s on 16 vCPUs (Intel Xeon).", "HSE06 DFPT permittivity and Born charges with their ground state (16 atoms, 25 k-points, further k-points of its own for the field's response): 2.6 min on 32 vCPUs (Intel Xeon).", "Together these used 91 vCPU-minutes."]}}